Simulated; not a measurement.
{"subject": "Diffusion of one Rh adatom at a close-packed step of Mo(110)", "series": ["Adatoms at a close-packed step of Mo(110), in which the adatom changes", "Rh adatoms at a close-packed step of metals' bcc (110) faces, in which the substrate's metal changes"], "substrate": "The cell has Mo₈₀ and one adatom, in 10.89 × 11.76 Å at 90°, and is 24.7 Å high. It was cut from the bcc crystal (a = 3.143 Å in r²SCAN+rVV10), with close-packed rows along x, and its lowest 40 atoms are held. The slab is the vicinal (5 4 1) face, whose straight steps have no kinks and lie only four or five rows apart. The clean slab was relaxed in each semilocal method, also from one random shake, which found nothing lower by over 0.02 eV. No other reconstruction was tried, whatever the real face does.", "method": {"r²SCAN+rVV10": "Plane-wave PAW in the DFT code, with a cutoff of 450 eV (the middle of a smooth one), 3 × 3 k-points centred on Γ, Gaussian smearing of 0.15 eV extrapolated to zero, and a dipole correction. Sites and saddles were run without spin, unless a test of each found a lower magnetic state. Each site and saddle is converged to 0.03 eV/Å on DFT's own forces, and each saddle's DFT curvature along its path is negative or nearly zero, unless a doubt says otherwise. Forces had an SCF tolerance of 1e-6 eV an atom, which is looser than the default. Each energy had the default, and the program's search for lower electronic states. In a magnetic slab that search keeps the order of the slab's moments.", "PBEsol": "Converged in the same way at its own lattice constant (-0.4%), with a cutoff of 420 eV. Its points began at r²SCAN+rVV10's, and it had no search of its own for other sites or paths.", "RPBE": "Converged in the same way at its own lattice constant (+1.0%), with a cutoff of 420 eV. Its points began at r²SCAN+rVV10's, and it had no search of its own for other sites or paths.", "search": "The learned potential PET-MAD-S v1.6.0 and then PET-OMAD-S v1.0.0, corrected to this case's 38 r²SCAN+rVV10 points, proposed the structures. From 25 unlike places it found 4 sites and traced 5 paths between sites, and 2 exchanges with one surface atom, of which DFT followed the lowest if it came within about 0.6 eV of the hops. Every energy here is DFT's, but which sites a saddle joins, and the stability of each point in other directions, rest on that corrected potential.", "left_out": "The energies have no zero-point or thermal part, and no spin–orbit coupling. The cell is neutral, and the surface has no defects but those named."}, "known_errors": ["Against 5 measured barriers along steps, r²SCAN+rVV10's median error is 35% (0.27 eV), and against 10 measured Ehrlich–Schwoebel barriers it is 0.15 eV (120% of their mean size), with 0.68 eV the worst. PBEsol's are 39% and 136%, and RPBE's 30% and 98%. Always guessing the median measured value would err by 18% and 0.05 eV (44%), so both miss our marks. It was noticed afterwards that one measured descent probably counts from a trap at the step's brink. Counted so, r²SCAN+rVV10's median error falls to 0.10 eV (85%), which still misses. Real steps have kinks, at which descent can be easier. On flat faces, mostly of metals, r²SCAN+rVV10's barriers have a median error of 26% against 87 measurements, which misses our mark of 20%.", "Against 26 measured adsorption energies of metal atoms, nearly all on metals, r²SCAN+rVV10's median error is 26% (0.53 eV; always guessing the measured median gives 15%), and it binds too strongly in 21. That misses our mark of 10%.", "A harder search from other starts, begun on another potential, was made for 7 random cases of this sort (1 slower one had not ended, and may do worse). It changed none of 27 barriers by over 0.03 eV, and 1 more had a value in only one of the searches. Rearranged structures are only met by chance, and it met one over 0.1 eV below the usual search's lowest in none of those cases.", "In 4 random cases at steps, one more layer with a finer k-mesh and more vacuum changed barriers by a mean of 0.02 eV (4% of their mean size) and at most 0.05 eV, and adsorption energies by a mean of 0.01 eV (1% or less of their mean size) and at most 0.01 eV. It changed one case's Ehrlich–Schwoebel barriers by more, from +0.09 to -0.06 eV by a hop, and from -0.07 to -0.16 by exchange. Wider terraces weren't tried. "], "meanings": "An adsorption energy is from the clean slab and the free atom, and is negative where the atom binds. The terrace's hop runs along the step, between the first and second rows behind the edge's own. A barrier for descending counts from the lowest site at the brink, or from the terrace's if the brink has none. An Ehrlich–Schwoebel barrier is the descent's saddle less that of the terrace's hop. In an exchange the adatom takes the place of an atom of the edge, and pushes it out to the step's foot. Exchange on the terrace and along the foot isn't covered, though on some (100) faces it is the terrace's easier move.", "doubts": ["Some of these results are doubtful; see the notes after them."], "energies_eV": {"barrier for hopping on the terrace": {"PBEsol": 0.724, "RPBE": 0.662}, "barrier for hopping along the step's foot": {"r²SCAN+rVV10": 0.519, "PBEsol": 0.513, "RPBE": 0.444}, "barrier for descending by a hop": {"r²SCAN+rVV10": 1.154, "PBEsol": 1.176, "RPBE": 0.988}, "Ehrlich–Schwoebel barrier, by a hop": {"r²SCAN+rVV10": 0.721, "PBEsol": 0.702, "RPBE": 0.566}, "barrier for descending by exchange": {"r²SCAN+rVV10": 1.029, "PBEsol": 0.958, "RPBE": 0.989}, "Ehrlich–Schwoebel barrier, by exchange": {"r²SCAN+rVV10": 0.595, "PBEsol": 0.485, "RPBE": 0.566}, "energy at the step's foot, from the terrace": {"r²SCAN+rVV10": -0.293, "PBEsol": -0.353, "RPBE": -0.182}, "adsorption energy at the step's foot": {"r²SCAN+rVV10": -6.272, "PBEsol": -7.133, "RPBE": -5.621}}, "agreement_between_methods": ["The barrier for hopping along the step's foot spans 0.075 eV among these 3 methods, or 15% of their mean size.", "The adsorption energy at the step's foot spans 1.512 eV among these 3 methods, or 24% of their mean size.", "Of descent by a hop and descent by exchange, descent by exchange is lower in r²SCAN+rVV10 and PBEsol, while the two lie within 0.02 eV in RPBE.", "They agree on the sign of each energy that more than one of them gives."], "rates_per_second": {"about": "At 25, 100, 250 and 400 °C, for crossing one copy of that saddle from the site that its barrier counts from, by transition-state theory with no tunnelling or recrossing. Every method takes r²SCAN+rVV10's prefactors, which treat the adatom alone, on a held slab, as a quantum harmonic oscillator. The prefactors haven't been checked against measurements, and an error of 0.1 eV in a barrier changes a rate 49-fold at 25 °C and 5.6-fold at 400 °C.", "hopping on the terrace": {"prefactor": "1.8e12, 1.8e12, 1.8e12, 1.8e12 (from vibrations of 1.7, 3.2 and 6.2 THz at the site, and 3.1 and 6.1 THz across the saddle)", "r²SCAN+rVV10": "8.2e-1, 2.5e2, 1.7e5, 6.1e6", "PBEsol": "1.0e0, 3.0e2, 1.9e5, 6.8e6", "RPBE": "1.2e1, 2.1e3, 7.5e5, 2.0e7", "fastest_over_slowest": "14, 8.3, 4.5, 3.2"}, "hopping along the step's foot": {"prefactor": "2.3e12, 2.3e12, 2.3e12, 2.3e12 (from vibrations of 2.3, 2.6 and 5.0 THz at the site, and 2.5 and 5.3 THz across the saddle)", "r²SCAN+rVV10": "3.9e3, 2.2e5, 2.3e7, 3.0e8", "PBEsol": "4.9e3, 2.7e5, 2.6e7, 3.3e8", "RPBE": "7.2e4, 2.3e6, 1.2e8, 1.1e9", "fastest_over_slowest": "19, 10, 5.3, 3.6"}, "descending by a hop": {"prefactor": "1.9e12, 1.9e12, 1.9e12, 1.9e12 (from vibrations of 1.8, 3.1 and 6.0 THz at the site, and 3.0 and 6.2 THz across the saddle)", "r²SCAN+rVV10": "5.8e-8, 4.8e-4, 1.4e1, 4.3e3", "PBEsol": "2.5e-8, 2.4e-4, 8.7e0, 2.9e3", "RPBE": "3.7e-5, 8.4e-2, 5.6e2, 7.4e4", "fastest_over_slowest": "1.5e3, 3.5e2, 65, 26"}, "descending by exchange": {"prefactor": "1.8e12, 1.8e12, 1.8e12, 1.8e12 (assumed to be that for hopping on the terrace, so these rates may be tenfold off or more)", "r²SCAN+rVV10": "7.3e-6, 2.3e-2, 2.2e2, 3.5e4", "PBEsol": "1.2e-4, 2.1e-1, 1.1e3, 1.2e5", "RPBE": "3.5e-5, 7.9e-2, 5.3e2, 7.1e4", "fastest_over_slowest": "16, 9.1, 4.8, 3.4"}}, "sites_and_saddles_in_r²SCAN+rVV10": {"terrace site": {"nearest_neighbours_A": "2 Mo at 2.42, 1 Mo at 2.83, 1 Mo at 2.88", "distance_beyond_the_edge's_row_A": -3.74, "height_over_the_edge's_row_A": 1.93, "most_displaced_atom_of_the_slab": "Mo, by 0.09 Å", "adatom's_Bader_charge_e": -0.67, "adatom's_Hirshfeld_moment_muB": 0.0, "cell's_moment_muB": 0.97, "change_in_the_work_function_eV": -0.18, "atoms_around_the_adatom_A": "Rh 0.00 0.00 0.00; Mo -0.96 -1.62 -1.52; Mo 0.90 0.98 -2.03; Mo 1.81 -1.56 -1.51; Mo -1.85 0.93 -1.99; Mo -0.05 -0.76 -3.88"}, "saddle on the terrace": {"nearest_neighbours_A": "1 Mo at 2.38, 1 Mo at 2.39", "distance_beyond_the_edge's_row_A": -3.76, "height_over_the_edge's_row_A": 1.95, "most_displaced_atom_of_the_slab": "Mo, by 0.14 Å", "adatom's_Bader_charge_e": -0.62, "adatom's_Hirshfeld_moment_muB": -0.01, "cell's_moment_muB": 0.98, "change_in_the_work_function_eV": -0.11, "adatom's_rough_share_of_the_motion_along_the_path": 0.93, "atoms_around_the_adatom_A": "Rh 0.00 0.00 0.00; Mo -0.52 1.01 -2.09; Mo 0.48 -1.72 -1.58; Mo 2.22 0.89 -2.00; Mo -2.26 -1.56 -1.53; Mo 3.17 -1.61 -1.56; Mo -3.19 0.93 -2.03; Mo 1.32 -0.78 -3.91"}, "site at the brink": {"energy_over_the_terrace_site_eV": 0.296, "nearest_neighbours_A": "1 Mo at 2.43, 1 Mo at 2.46, 1 Mo at 2.80, 1 Mo at 2.82", "distance_beyond_the_edge's_row_A": -1.18, "height_over_the_edge's_row_A": 1.89, "most_displaced_atom_of_the_slab": "Mo, by 0.10 Å", "adatom's_Bader_charge_e": -0.68, "adatom's_Hirshfeld_moment_muB": -0.01, "cell's_moment_muB": 1.06, "change_in_the_work_function_eV": -0.13, "atoms_around_the_adatom_A": "Rh 0.00 0.00 0.00; Mo 0.96 1.03 -1.98; Mo -0.97 -1.57 -1.63; Mo -1.78 0.95 -1.95; Mo 1.83 -1.44 -1.59; Mo -0.05 -0.75 -3.84"}, "saddle of the descent by a hop": {"energy_over_the_terrace_site_eV": 1.451, "nearest_neighbours_A": "1 Mo at 2.36, 1 Mo at 2.37", "distance_beyond_the_edge's_row_A": 0.84, "height_over_the_edge's_row_A": 1.72, "most_displaced_atom_of_the_slab": "Mo, by 0.10 Å", "adatom's_Bader_charge_e": -0.55, "adatom's_Hirshfeld_moment_muB": 0.0, "cell's_moment_muB": 1.11, "change_in_the_work_function_eV": -0.07, "adatom's_rough_share_of_the_motion_along_the_path": 0.97, "atoms_around_the_adatom_A": "Rh 0.00 0.00 0.00; Mo 1.41 0.50 -1.82; Mo -1.48 0.50 -1.79; Mo 0.39 2.95 -2.23; Mo 0.39 -1.28 -3.54; Mo -0.53 1.26 -4.07"}, "saddle of the descent by exchange": {"energy_over_the_terrace_site_eV": 1.325, "nearest_neighbours_A": "1 Mo at 2.47, 1 Mo at 2.48, 1 Mo at 2.59, 1 Mo at 2.87", "distance_beyond_the_edge's_row_A": -0.81, "height_over_the_edge's_row_A": 1.26, "most_displaced_atom_of_the_slab": "Mo, by 1.30 Å, with its neighbours 1 Mo at 2.37, 1 Mo at 2.47, 1 Rh at 2.48, 1 Mo at 2.72 Å", "adatom's_Bader_charge_e": -0.74, "adatom's_Hirshfeld_moment_muB": 0.11, "cell's_moment_muB": 1.27, "change_in_the_work_function_eV": -0.02, "adatom's_rough_share_of_the_motion_along_the_path": 0.46, "atoms_around_the_adatom_A": "Rh 0.00 0.00 0.00; Mo -1.27 1.50 -1.49; Mo 0.09 -2.27 -1.00; Mo 1.56 1.48 -1.44; Mo 2.49 -0.97 -1.04; Mo -2.89 -1.01 -1.12; Mo 0.53 -0.34 -3.20; Mo -2.15 -0.25 -3.33"}, "site at the step's foot": {"energy_over_the_terrace_site_eV": -0.293, "nearest_neighbours_A": "1 Mo at 2.47, 1 Mo at 2.56, 1 Mo at 2.66, 1 Mo at 2.77", "distance_beyond_the_edge's_row_A": 2.53, "height_over_the_edge's_row_A": -0.13, "most_displaced_atom_of_the_slab": "Mo, by 0.09 Å", "adatom's_Bader_charge_e": -0.74, "adatom's_Hirshfeld_moment_muB": 0.0, "cell's_moment_muB": 1.1, "change_in_the_work_function_eV": 0.0, "atoms_around_the_adatom_A": "Rh 0.00 0.00 0.00; Mo 1.06 0.74 -2.10; Mo -0.81 -1.82 -1.62; Mo -0.83 2.51 -0.32; Mo -1.74 0.72 -2.04; Mo 1.93 -1.76 -1.63; Mo 1.92 2.47 -0.34; Mo 0.07 -0.94 -4.01; Mo 0.06 3.26 -2.57"}, "saddle along the step's foot": {"energy_over_the_terrace_site_eV": 0.226, "nearest_neighbours_A": "1 Mo at 2.46, 1 Mo at 2.54, 1 Mo at 2.62", "distance_beyond_the_edge's_row_A": 2.6, "height_over_the_edge's_row_A": -0.02, "most_displaced_atom_of_the_slab": "Mo, by 0.13 Å", "adatom's_Bader_charge_e": -0.64, "adatom's_Hirshfeld_moment_muB": 0.0, "cell's_moment_muB": 1.06, "change_in_the_work_function_eV": 0.0, "adatom's_rough_share_of_the_motion_along_the_path": 0.94, "atoms_around_the_adatom_A": "Rh 0.00 0.00 0.00; Mo -0.37 0.79 -2.30; Mo 0.59 -1.74 -1.75; Mo 0.61 2.50 -0.47; Mo -2.11 -1.72 -1.75; Mo -2.12 2.50 -0.47; Mo 2.40 0.76 -2.17; Mo -3.06 0.76 -2.17; Mo 3.31 -1.73 -1.79; Mo 3.28 2.55 -0.45"}}, "clean_surface": {"work_function_eV": {"r²SCAN+rVV10": 4.47, "PBEsol": 4.47, "RPBE": 4.2}, "largest_Hirshfeld_moment_of_an_atom_muB": {"r²SCAN+rVV10": 0.27, "PBEsol": 0.0, "RPBE": 0.0}}, "free_atom": {"moment_muB": {"r²SCAN+rVV10": 3.0, "PBEsol": 3.0, "RPBE": 3.0}}, "notes_on_the_results": {"doubts": ["The clean slab is magnetic in r²SCAN+rVV10 (up to 0.27 μB on an atom), but not in PBEsol and RPBE. That magnetism may be an error of the functional, which its values then carry."]}, "run_times": ["r²SCAN+rVV10 relaxation of a bulk metal in the DFT code (1 atoms): 9 s on 8 vCPUs (AMD EPYC).", "r²SCAN+rVV10 relaxation of a clean slab (80 atoms): 1,062 s on 16 vCPUs (AMD EPYC).", "search for sites and paths on the learned potential PET-MAD-S v1.6.0 (81 atoms): 436 s on 8 vCPUs (AMD EPYC).", "r²SCAN+rVV10 single points that steer the search in the DFT code, 8 runs (81 atoms): 199 to 3,318 s each on 16 vCPUs (AMD EPYC, Intel Xeon).", "search for sites and paths on the learned potential PET-OMAD-S v1.0.0, corrected to the DFT points so far, 3 runs (81 atoms): 231 to 338 s each on 8 vCPUs (AMD EPYC, Intel Xeon).", "r²SCAN+rVV10 points that settle a minimum, and its search for lower states, in the DFT code, 3 runs (81 atoms): 1,748 to 3,263 s each on 16 vCPUs (AMD EPYC, Intel Xeon).", "r²SCAN+rVV10 points that settle a saddle, and its search for lower states, in the DFT code, 4 runs (81 atoms): 1,453 to 4,096 s each on 16 vCPUs (AMD EPYC, AMD EPYC 9755, AMD EPYC 9R45, Intel Xeon Platinum 8488C).", "r²SCAN+rVV10 single point of a clean slab, with the search for lower states, in the DFT code (80 atoms): 1,233 s on 16 vCPUs (AMD EPYC).", "r²SCAN+rVV10 states of a free atom in the DFT code (1 atoms): 35 s on 8 vCPUs (AMD EPYC).", "r²SCAN+rVV10 single points for the adatom's vibrations in the DFT code, 6 runs (81 atoms): 803 to 3,029 s each on 16 vCPUs (AMD EPYC, Intel Xeon).", "PBEsol relaxation of a bulk metal in the DFT code (1 atoms): 7 s on 8 vCPUs (AMD EPYC).", "PBEsol relaxation of a clean slab, 2 runs (80 atoms): 63 to 334 s each on 16 vCPUs (AMD EPYC).", "PBEsol single point of a clean slab, with the search for lower states, in the DFT code (80 atoms): 290 s on 16 vCPUs (AMD EPYC).", "PBEsol states of a free atom in the DFT code (1 atoms): 15 s on 8 vCPUs (AMD EPYC).", "PBEsol points that settle a minimum, and its search for lower states, in the DFT code, 3 runs (81 atoms): 376 to 707 s each on 16 vCPUs (AMD EPYC, AMD EPYC 9755, Intel Xeon).", "PBEsol points that settle a saddle, and its search for lower states, in the DFT code, 4 runs (81 atoms): 359 to 1,026 s each on 16 vCPUs (AMD EPYC, Intel Xeon, Intel Xeon 6975P-C).", "RPBE relaxation of a bulk metal in the DFT code (1 atoms): 7 s on 8 vCPUs (AMD EPYC).", "RPBE relaxation of a clean slab, 2 runs (80 atoms): 54 to 359 s each on 16 vCPUs (AMD EPYC).", "RPBE single point of a clean slab, with the search for lower states, in the DFT code (80 atoms): 329 s on 16 vCPUs (AMD EPYC).", "RPBE states of a free atom in the DFT code (1 atoms): 13 s on 8 vCPUs (AMD EPYC).", "RPBE points that settle a minimum, and its search for lower states, in the DFT code, 3 runs (81 atoms): 434 to 571 s each on 16 vCPUs (AMD EPYC, Intel Xeon).", "RPBE points that settle a saddle, and its search for lower states, in the DFT code, 4 runs (81 atoms): 504 to 949 s each on 16 vCPUs (AMD EPYC, AMD EPYC 9755, Intel Xeon)."]}